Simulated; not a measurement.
{"formula": "Ca4Bi2O", "space_group": "I4/mmm", "property": "point defect", "of": {"defect": "interstitial Bi"}, "method": {"name": "r²SCAN+rVV10 supercell at one k-point, searched from several starting structures in PBEsol, corrected for its size, and set against HSE06's band edges", "program": "VASP 6.6.1, with our DFT code for the band edges and the permittivity, and pydefect 0.10.1 for the correction", "known_error": "This sort of defect wasn't checked systematically, but donors' levels deeper than 0.1 eV were 0.4 eV from measured ones on average, and anion vacancies' 0.6 eV; formation energies were 0.5 eV off for Schottky and Frenkel pairs, nearly all in halides, and a like calculation of neutral oxygen vacancies was 0.8 eV off."}, "notes": ["Charges from −1 to −3 were calculated, in a supercell of 49 atoms whose images lie 10.5 Å apart. There, at one mean-value k-point, away from Γ, VASP relaxed eleven defect structures with PBEsol, and then, with r²SCAN+rVV10, the best at each charge that the defect held. A relaxation stops, often at its first step in the second functional, once it is predicted to gain under 4 meV more in the first or 8 meV in the second, and that gain is counted. One that runs out of steps may have up to 50 meV left. The size correction (after Kumagai and Oba) uses a static permittivity of 18 to 44 by axis.", "O₂ is taken as no richer than at 1000 K and 1 bar, and all else is at 0 K.", "Only its likeliest places were calculated, so a lower one may have been missed. Only the nearest neighbours are listed, so longer bonds may be left out.", "The remaining notes are on the crystal's structure and ground state.", "Without spin–orbit coupling, the gap in r²SCAN+rVV10 of a compound of Pb, Bi or Po can be far wider than the real one, as it is in PbTe and Bi₂Te₃.", "With spin–orbit coupling a gap in r²SCAN+rVV10 is usually too narrow, so it needn't be nearer the real one than the gap without."], "caution": "Some of these results are doubtful; see the notes after them.", "values": {"host_band_gap_eV": 1.43, "stable_charges": null, "transition_levels": [{"charges": "0/-1", "above_valence_band_eV": null, "below_conduction_band_eV": null}], "formation_energy_with_fermi_level_at_valence_band_top_eV": {"0": null, "-1": 3.46}, "formation_energy_with_fermi_level_in_mid_gap_eV": 2.75, "growth_for_these_energies": {"favours_the_defect": "most", "chemical_potentials_from_elements_at_0_K_eV": {"Bi": 0.0}, "in_equilibrium_with": ["elemental Bi"]}, "opposite_growth": {"chemical_potentials_from_elements_at_0_K_eV": {"Bi": -2.87}, "in_equilibrium_with": ["elemental Ca", "solid CaO from the Materials Project"], "adds_to_formation_energy_eV": 2.87}}, "structure": {"cell": {"a": 4.715, "c": 16.432}, "sites": [["Ca", "4c", 0, 0.5, 0], ["Ca", "4e", 0, 0, 0.1632], ["Bi", "4e", 0, 0, 0.3594], ["O", "2a", 0, 0, 0]], "relaxed_in": "r²SCAN+rVV10", "starting_structure": "a calculated one from the Materials Project"}, "ground_state": {"method": "r²SCAN+rVV10", "program": "our DFT code", "energy_above_hull_meV_per_atom": 0, "magnetic_order": "none"}, "notes_on_the_results": {"notes": ["Aligned by the mean electrostatic potential, HSE06's valence-band top lies 0.15 eV below r²SCAN+rVV10's, and its conduction-band bottom 0.16 eV above r²SCAN+rVV10's, whose gap is 1.11 eV with the supercell's settings. These values leave out spin–orbit coupling, which narrows the ground state's gap by 0.52 eV. Unless it is said below, a deep level stays put while those edges move, so its depth changes by that edge's shift.", "The level (0/−1) isn't settled: at a charge of 0, not every starting structure settled in the search for a distortion that traps its hole. It isn't known whether the defect can turn positive.", "At a charge of −1, it has 2 Bi at 2.89 to 3.44 Å and 6 Ca at 2.95 to 3.51 Å, and one Bi atom has moved 1.5 Å away from it.", "These further numbers aren't settled. At a charge of 0 the search for a trapped hole found one that is bound by 0.28 eV, but its atoms hadn't come to rest. The distortion that traps the hole costs 0.47 eV, so that its light would peak at 0.68 eV. With a calculated band mass of 0.34 free-electron masses, a hydrogen-like model would bind the hole at a charge of 0 by under 0.01 eV.", "A separate search, for the crystal's doping limits, found this defect lower, with a formation energy at the valence-band top of 2.12 eV at a charge of +3, 2.26 eV at +2 and 2.44 eV at +1. So which charges are stable isn't settled, nor is any level or energy that this undercuts.", "These numbers aren't settled, and are only for information. The charges that came out stable are 0 and −1. With the Fermi level at the valence-band top, the formation energy came out at 3.45 eV or less at a charge of 0. A bound isn't a run's energy, but that of the next charge with a weakly bound carrier added."]}, "run_times": {"this_property": ["Our DFT code, r²SCAN single point, 2 runs (7 atoms): 5 s (75 k-points) and 6 s (243 k-points) on 4 vCPUs (AMD EPYC).", "Our DFT code, r²SCAN single point with band energies, 4 runs (7 atoms): from 5 s (75 k-points, bands at 12 k-points) to 8 s (75 k-points, bands at 39 k-points) on 4 vCPUs (AMD EPYC), summing to 25 s.", "Our DFT code, HSE06 single point with band energies (7 atoms, 147 k-points, bands at 3 k-points): 61 s on 16 vCPUs (AMD EPYC).", "Our DFT code, r²SCAN DFPT Γ-point phonons, permittivity and Born charges with their ground state (7 atoms, 147 k-points, 1,176-point k-mesh for the density and further k-points of its own for the field's response): 82 s on 16 vCPUs (AMD EPYC).", "Our DFT code, r²SCAN DFPT Γ-point phonons with their ground state (7 atoms, 512 k-points): 41 s on 16 vCPUs (AMD EPYC).", "pydefect, finite-size charge corrections, 20 runs: 2 to 4 s each on 4 vCPUs, summing to 54 s.", "Its runs, timed or not, include those on the perfect crystal, and any on an element, but not those behind its hull of competing phases."]}}